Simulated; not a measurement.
{"formula": "CsSmSiS4", "space_group": "P2_12_12_1", "property": "point defect", "of": {"defect": "S vacancy", "site": ["S", "4a", 0.1061, 0.246, 0.8482]}, "method": {"name": "HSE06 supercell at one k-point, with the atoms held where r²SCAN+rVV10 left them after a search in PBEsol, and corrected for its size", "program": "VASP 6.6.1, with our DFT code for the band gap and the permittivities, and pydefect 0.10.1 for the correction", "known_error": "Seven anion vacancies' levels were 0.5 eV from measured ones on average."}, "notes": ["The remaining notes are on the crystal's structure and ground state.", "Sm is calculated as trivalent, with its 4f electrons held in the core, so their moment and levels are left out. Its PAW file is pslibrary's, regenerated with an added f projector that was set by agreement with VASP.", "Sm's empty 4f level may really lie below the conduction band, and narrow the gap.", "The gap in r²SCAN+rVV10 is usually too narrow, unless a real 4f level lies inside it."], "caution": "Some of these results are doubtful; see the notes after them.", "values": {"host_band_gap_eV": 3.82, "stable_charges": [2, 1, 0], "transition_levels": [{"charges": "+2/+1", "above_valence_band_eV": 1.44, "below_conduction_band_eV": 2.38}, {"charges": "+1/0", "above_valence_band_eV": 1.5, "below_conduction_band_eV": 2.32}]}, "structure": {"cell": {"a": 6.378, "b": 6.708, "c": 17.629}, "sites": [["Cs", "4a", -0.0032, 0.0098, 0.0325], ["Sm", "4a", 0.2069, 0.5164, 0.728], ["Si", "4a", 0.2109, 0.0182, 0.3353], ["S", "4a", 0.0517, 0.5147, 0.0933], ["S", "4a", 0.0698, 0.7489, 0.8564], ["S", "4a", 0.1061, 0.246, 0.8482], ["S", "4a", 0.1181, 0.0651, 0.221]], "relaxed_in": "r²SCAN+rVV10", "starting_structure": "a measured one from the Crystallography Open Database"}, "ground_state": {"method": "r²SCAN+rVV10", "program": "our DFT code", "energy_above_hull_meV_per_atom": 0, "magnetic_order_without_4f_moments": "none"}, "notes_on_the_results": {"notes": ["Charges from +2 to −2 were calculated, in a supercell of 112 atoms whose images lie 13.4 Å apart. There, at one mean-value k-point, away from Γ, VASP relaxed ten defect structures with PBEsol, and then, with r²SCAN+rVV10, the best at each charge that the defect held. A relaxation stops, often at its first step in the second functional, once it is predicted to gain under 4 meV more in the first or 8 meV in the second, and that gain is counted. One that runs out of steps may have up to 50 meV left. The size correction (after Kumagai and Oba) uses a static permittivity of 6.3 to 11.0 by axis. Of three sites it is on the one that is lowest at a charge of +2, by 0.01 and 0.06 eV in PBEsol. Its other charges were started only there, and on another site its levels may differ. Of the four sites that S has, only three were calculated.", "VASP then ran HSE06 on three of the defect's structures and on the perfect cell, with the atoms held. Those are the states that were stable in r²SCAN or might become so, and the hybrid hasn't tested any other charge. The valence-band top is the perfect cell's highest level, moved by r²SCAN's step from its k-point to the true top, and the gap of 3.8 eV is HSE06's by our DFT code. The 4f electrons of Sm are held in the core, so any band edge, level or trapping that they would bring is left out.", "As the Fermi level rises through the gap, the defect's charge goes from +2 to +1, then 0. (+2/+1) lies 1.44 eV above the valence-band top and 2.38 eV below the conduction-band bottom. (+1/0) lies 1.50 eV above the valence-band top and 2.32 eV below the conduction-band bottom. No negative state was found to be stable in the gap.", "Counting from the valence-band top, the study from r²SCAN+rVV10's energies, in the same gap, has (+2/+1) at 1.31 eV; (+1/0) at 1.51 eV.", "At a charge of +2, its nearest Si (at first 2.13 Å away) moves about 0.55 Å outwards. At a charge of +1, with one unpaired electron and 71% of the atoms' spin on one Si and two S, its nearest Si (at first 2.13 Å away) moves by under 0.05 Å on average. At a charge of 0, its nearest Si (at first 2.13 Å away) moves about 0.35 Å inwards.", "The charge +1 is stable by only 0.03 eV, which is within this method's error, so it may not be stable at all. HSE06 often makes so wide a gap too narrow, by a few tenths of an eV or, in the widest, by over 2 eV, so levels may lie further from one edge or both than is given, and one just inside the true gap may be missed."]}, "run_times": {"this_property": ["Our DFT code, r²SCAN single point, 2 runs (28 atoms): 24 s (12 k-points) and 89 s (60 k-points) on 4 vCPUs (Intel Xeon).", "Our DFT code, r²SCAN single point with band energies, 3 runs (28 atoms): from 26 s (12 k-points, bands at 13 k-points) to 70 s (36 k-points, bands at 4 k-points) on 4 vCPUs, summing to 2.3 min.", "Our DFT code, HSE06 single point with band energies (28 atoms, 8 k-points, bands at 2 k-points): 3.4 min on 32 vCPUs (Intel Xeon).", "Our DFT code, r²SCAN DFPT Γ-point phonons, permittivity and Born charges with their ground state (28 atoms, 12 k-points, 72-point k-mesh for the field's response in a reduced basis): 9.1 min on 16 vCPUs (AMD EPYC).", "pydefect, finite-size charge corrections, 13 runs: 2 to 3 s each on 4 vCPUs, summing to 31 s.", "Its runs, timed or not, include those on the perfect crystal, and the semilocal search for the defect's structures."]}}